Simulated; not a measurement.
{"formula": "GdMgAg", "space_group": "P-62m", "property": "pair of antisites", "of": {"defect": "Ag and Mg on each other's sites", "charge": 0}, "method": {"name": "r²SCAN supercell, relaxed in a fixed cell", "program": "dft", "known_error": "It wasn't checked against measurement; in our tests larger cells changed it by up to 0.52 eV, and may change it by more where the two atoms aren't neighbours or leave their sites."}, "notes": ["Two nearby atoms of unlike elements, from among Ag, Gd and Mg, were exchanged in an antiferromagnetic supercell of 72 atoms that repeats every 11.5 Å, and all atoms were relaxed in the fixed cell.", "An element's sites are numbered in the order in which the structure lists them.", "The remaining notes are on the crystal's structure and ground state.", "r²SCAN can choose the wrong magnetic order in a metal."], "caution": "The crystal's structure or ground state is in some doubt; see the notes after the results.", "structure": {"cell": {"a": 7.59, "c": 4.317}, "sites": [["Gd", "3f", 0.4153, 0, 0], ["Mg", "3g", 0.7588, 0, 0.5], ["Ag", "1a", 0, 0, 0], ["Ag", "2d", "1/3", "2/3", 0.5]], "relaxed_in": "r²SCAN", "starting_structure": "a calculated one from the Open Quantum Materials Database"}, "values": {"energy_to_exchange_two_nearby_atoms_eV": 0.81}, "ground_state": {"method": "r²SCAN", "program": "dft", "energy_above_hull_meV_per_atom": 0, "magnetic_order": "antiferromagnetic", "kind_of_order_is_decided_in_this_method": false}, "notes_on_the_results": {"notes": ["The cheapest pair that stays exchanged is Ag1–Mg (2.82 Å), whose exchange takes 0.81 eV.", "The mean distance to the atoms that were nearest to each site goes from 2.91 to 2.99 Å with Mg on Ag1's site (2 Gd, 5 Mg and 1 Ag, which end at 2.75 to 3.29 Å) and from 2.88 to 2.88 Å with Ag on Mg's site (1 Mg and 3 Ag, which end at 2.75 to 2.97 Å). Those atoms are each site's nearest before the swap, and needn't be so afterwards.", "A learned potential (PET-OMat) gave DFT its first guesses, and found no other low minimum by pushing the atoms around this pair, leaving aside any in which it goes back. Also relaxed: another Ag1–Mg (2.82 Å), 0.01 eV higher; Ag1–Mg (2.84 Å), 0.01 eV higher; Ag2–Mg (2.97 Å), 0.04 eV higher; Ag2–Mg (2.91 Å), 0.05 eV higher; Ag2–Mg (2.92 Å), 0.05 eV higher; Ag2–Mg (2.96 Å), 0.06 eV higher; Ag2–Mg (2.94 Å), 0.07 eV higher; another Ag2–Mg (2.96 Å), 0.07 eV higher; Gd–Mg (3.38 Å), 0.16 eV higher; Gd–Mg (3.40 Å), 0.19 eV higher; Gd–Mg (3.37 Å), 0.23 eV higher; Gd–Mg (3.51 Å), 0.24 eV higher; and 7 more. Part of that comparison is only on the relaxation's coarser k-points. Ag1–Gd (3.15 Å) and Ag1–Gd (3.17 Å) don't count, since on relaxing one of the two atoms goes back to its own site. Further pairs were relaxed only with that potential, which puts Ag1–Gd (3.14 Å), Ag2–Gd (3.15 Å), Ag2–Gd (3.13 Å) and 4 more higher, though it can misrank them.", "The remaining notes are on the crystal's structure and ground state.", "The magnetic order is undecided, since the lowest states are too close to rank with confidence.", "In its magnetic order, a distortion strains the crystal by up to 0.6% and shifts atoms by up to 0.02 Å, which is averaged out in the structure that is given."]}, "run_times": {"this_property": ["The learned potential PET-OMat, relaxations of a supercell with an antisite pair, 2 runs (72 atoms): 39 s (2 defect positions) and 70 s (27 defect positions) on 16 vCPUs.", "r²SCAN relaxation in a fixed cell, 28 runs (72 atoms, 8 k-points, spin-polarised): from 2.6 min (5 steps) to 6.7 min (12 steps) on 16 vCPUs, summing to 1.7 h.", "r²SCAN single point, 42 runs (spin-polarised): from 94 s (72 atoms, 8 k-points) to 11 min (72 atoms, 96 k-points) on 16 vCPUs, summing to 1.9 h.", "r²SCAN single point (18 atoms, 32 k-points, spin-polarised): 59 s on 4 vCPUs (AMD EPYC).", "r²SCAN single point, 10 runs (72 atoms, 96 k-points, spin-polarised): 7.0 to 26 min each on 32 vCPUs, summing to 2.2 h.", "Together these used 127 vCPU-hours.", "Its runs, timed or not, include those on the perfect crystal."]}}